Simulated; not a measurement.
{"property": "adsorption energy", "adsorbate": "BF3", "adsorbate_name": "boron trifluoride", "adsorbate_formula": "BF3", "surface": "W(110), with half a layer of O in threefold hollows (2×1)", "series": ["Adsorption of the compounds MF3 on W(110), with half a layer of O in threefold hollows (2×1), changing the central atom M", "Adsorption of BF3 on metals with adsorbed O, changing the metal, with its usual cover of O"], "definition": "The energy of the slab with one adsorbate, less those of the relaxed clean slab and the free adsorbate, so that a negative one means binding. It has no zero-point, thermal or spin–orbit term.", "method": "Plane-wave PAW DFT, with a dipole correction and Gaussian smearing of 0.2 eV, extrapolated to none. r²SCAN+rVV10 relaxed the slabs at a cutoff of 570 eV with a Γ-centred 3×3 mesh. rev-vdW-DF2 and vdW-DF2 each relaxed the lowest structure and its references again, with no search of its own (so a looser form may be lower in it) and with the slab scaled to its own lattice, at 510 eV (570 for vdW-DF2). The free adsorbate is in a box, at Γ with 0.01 eV of smearing. The DFT code's cutoffs are the middle of a smooth edge, and its single points have its search for lower electronic states. The slab's runs have no spin.", "slab": "The slab was cut from the bulk crystal, with 4 atomic layers. The lowest 2 are held at the bulk's places. Its cell has 64 W and 8 O, and one adsorbate on one side, which is 0.88 per nm².", "search": "The learned potential PET-MAD with D3 and another learned potential proposed poses from 208 starts and 48 further moves. DFT took a few steps in 10 trials, and went on to relax 4. The search was for the whole molecule, and didn't look for its reactions, whose products may lie much lower. Starts were put in contact, so a barrier may lie between the gas and a structure here.", "known_errors": "This sort of face wasn't checked against measurements. On others r²SCAN+rVV10 mostly bound small adsorbates too strongly, with mean errors of 23% for atoms, radicals and CO on bare metals, 31% for other molecules there and 41% on bare conducting compounds. Against the RPA on its own structures, on Cu, Ru, Mo and TiN, r²SCAN+rVV10 bound molecules more strongly by 0.42 eV on average (44%, in 38 cases), and atoms and radicals by 0.45 eV (12%, in 17). rev-vdW-DF2 did so by 21% and 13%. In 70 random cases, two searches that were at least as thorough as this one differed by over 0.05 eV in five (by up to 1.2 eV, or about 50%), and in a sixth only one of them found a minimum with the molecule whole. So a lower structure is missed in a few per cent or more. In 25 cases, 1.3 to 2 times the area moved the energy by 0.02 eV on average (1%), and 0.19 at most. On ten metallic faces two more held layers moved CO's and O's energies by 0.06 eV on average (2%), and by 0.13 at most.", "adsorption_energy_eV": {"r²SCAN+rVV10": -0.74, "rev-vdW-DF2": -0.5, "vdW-DF2": -0.34}, "agreement": "The 3 functionals agree on the sign. They span 0.40 eV, or 54% of r²SCAN+rVV10's value.", "log10_of_the_desorption_rate_per_s": {"about": "Only an estimate, which takes the binding energy for the barrier. Its prefactor of 1e16 per second is assumed, and could be off by two or three powers of ten. Each 0.1 eV of error in the energy is about another, and r²SCAN+rVV10 mostly binds too strongly, so the true rate is probably higher, and may lie outside the range. A reaction may come first.", "150 °C": {"r²SCAN+rVV10": 7, "range_over_the_functionals": [7, 12]}, "300 °C": {"r²SCAN+rVV10": 9, "range_over_the_functionals": [9, 13]}}, "in_r²SCAN+rVV10": {"geometry": {"about": "A bond here is a distance within 0.4 Å of the sum of two covalent radii, or 0.3 Å with H.", "binding": "1 of its F is bonded to 1 W of the surface; its B is bonded to 1 O of the surface.", "bonds_to_the_surface": {"adsorbate F (which had bonds to 1 B) to surface W (which had 1 O among its neighbours)": {"ang": [2.21], "bond_index_ICOBI": [0.23]}, "adsorbate B (which had bonds to 3 F) to surface O (which had bonds to 3 W)": {"ang": [1.54], "bond_index_ICOBI": [0.66]}}, "height_of_its_lowest_F_over_the_outermost_O_ang": 1.06, "its_most_changed_bonds_free_and_adsorbed_ang": {"B–F": [[1.311, 1.495], [1.311, 1.342], [1.311, 1.337]]}, "angles_free_and_adsorbed_deg": {"at its bonded B": [[120.0, 120.0, 120.0], [108.7, 110.9, 117.2]]}, "largest_move_in_the_slab_but_for_H_ang": {"O": 0.2}, "shortest_distance_to_its_periodic_images_ang": 8.89}, "parts_of_the_energy_eV": {"straining_the_slab": 0.28, "straining_the_adsorbate": 1.6, "joining_the_two_in_those_shapes": -2.62}, "rVV10's_term_within_the_whole_eV": -0.27, "bader_charges_e": {"net_on_the_adsorbate's_atoms": -0.01, "at_its_closest_bonds_before_and_after": {"adsorbate F (which had bonds to 1 B)": [-0.84, -0.81], "surface W (which had 1 O among its neighbours)": [0.38, 0.45], "adsorbate B (which had bonds to 3 F)": [2.51, 2.5], "surface O (which had bonds to 3 W)": [-1.14, -1.35]}}, "dipole_of_the_free_adsorbate_debye": 0.0, "work_function_clean_and_covered_eV": [5.13, 5.7], "d_band_centre_of_the_clean_site_from_the_fermi_level_eV": {"W": -0.18}, "vibrations": {"about": "Harmonic and unscaled. The slab is fixed but for atoms bonded to the adsorbate (unless 6.5 or more times as heavy as their partner), so some modes are partly the slab's. The zero-point change is with all of it fixed. The adsorbed list has only modes with over 12% of their kinetic energy on the adsorbate. Modes against the surface are rough, and those under 100 cm⁻¹ aren't listed.", "free_per_cm": [1465, 1461, 886, 684, 477, 476], "adsorbed_per_cm": [1325, 1083, 785, 700, 603, 561, 505, 411, 378, 240, 222, 187, 110], "change_of_zero_point_energy_on_adsorption_eV": 0.02}, "other_relaxed_structures": [{"binding": "Its B is bonded to 1 O of the surface; 1 of its F is bonded to 1 W of the surface.", "closest_bonds": ["adsorbate B (which had bonds to 3 F) to surface O (which had bonds to 3 W), 1.56 Å", "adsorbate F (which had bonds to 1 B) to surface W (which had 2 O among its neighbours), 2.30 Å"], "energy_from_the_same_zero_eV": -0.62}], "structure": {"about": "In Å, from the slab's nearest atom, with z along the outward normal.", "cell_ang": [[10.951, 0.0, 0.0], [-3.65, 10.325, 0.0], [0.0, 0.0, 25.0]], "adsorbate": ["B -0.56 -0.33 1.40", "F -1.16 0.75 1.94", "F 0.35 -0.95 2.14", "F -1.62 -1.28 0.94"], "nearest_atoms_of_the_slab": ["O 0.00 0.00 0.00", "W -1.62 -0.96 -1.24", "O -1.03 2.53 -0.15", "O 0.77 -2.67 -0.14", "W 1.29 -1.01 -1.27", "W -0.65 -3.52 -1.33", "W -4.21 -1.02 -1.28", "W 0.39 1.61 -1.28", "O -4.70 -2.67 -0.13", "W -3.28 -3.61 -1.27", "W -2.47 1.67 -1.33"]}}, "as_the_other_functionals_relaxed_it": {"rev-vdW-DF2": {"lattice_longer_by_percent": 0.3, "bond_from_its_F_to_W_ang": 2.24}, "vdW-DF2": {"lattice_longer_by_percent": 2.7, "binding": "Its B is bonded to 1 O of the surface; 1 of its F is bonded to 1 W of the surface.", "bond_from_its_B_to_O_ang": 1.57}}, "orbital_levels_from_the_vacuum_eV": {"about": "An empty level within 1.2 eV of the vacuum is left out.", "r²SCAN+rVV10": {"free_adsorbate": {"highest_filled": -10.54}}}, "runs_below": "They are those on the slab with its adsorbate, and any that ran out of memory. The references' had like inputs, and are left out with their warnings. The first steps were stopped after six on purpose, which the DFT code can call a failure.", "run_times": ["relaxations with a learned potential, and not DFT (76 atoms): 22 s on one shared H100.", "search for poses with the learned potential PET-MAD-S 1.6.0 and D3 (76 atoms): 892 s on 16 vCPUs (AMD EPYC).", "r²SCAN+rVV10 first steps from several poses in the DFT code, 3 runs (76 atoms): 1,239 to 4,214 s each on 8 vCPUs (Intel Xeon).", "r²SCAN+rVV10 relaxation, 3 runs (76 atoms): 571 to 1,316 s each on 8 vCPUs (Intel Xeon).", "r²SCAN+rVV10 forces at displaced structures, for vibrations, in the DFT code (76 atoms): 4,682 s on 8 vCPUs (AMD EPYC).", "run in the DFT code that needed more memory, 2 runs: 468 to 485 s each on 8 vCPUs (AMD EPYC).", "r²SCAN+rVV10 single point (76 atoms): 328 s on 16 vCPUs (AMD EPYC).", "r²SCAN+rVV10 single point (76 atoms): 973 s on 8 vCPUs (Intel Xeon).", "rev-vdW-DF2 relaxation (76 atoms): 324 s on 8 vCPUs (AMD EPYC).", "rev-vdW-DF2 single point (76 atoms): 115 s on 8 vCPUs (AMD EPYC).", "vdW-DF2 relaxation (76 atoms): 554 s on 8 vCPUs (Intel Xeon).", "vdW-DF2 single point (76 atoms): 331 s on 8 vCPUs (Intel Xeon)."]}